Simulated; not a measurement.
{"formula": "KH7C3O3", "space_group": "C2/m", "property": "orbital make-up of the electronic states", "method": {"name": "r²SCAN+rVV10, with Löwdin's projections of the states", "program": "our DFT code", "known_error": "In our tests on 61 crystals, our DFT code and VASP agreed within 0.05 eV on a centre and 1 point on a share nine times in ten, but another choice of orbitals often changes a share by 10 to 60% of itself, and typically moves a centre by 0.1 eV, or by 0.3 for an early metal's d and 0.7 for a metal's p."}, "notes": ["Our DFT code projects the states on free atoms' orbitals, made orthogonal by Löwdin's method, and our own script averages over energy, so counts and shares are approximate.", "A shell's centre is the mean energy of the middle 80% of its filled states, over all its element's atoms, and its marks are the means around their 10% and 90% points. Its count includes its share of the bonds, so a formally empty shell has one too.", "What a shell has below the lowest energy that is counted, as in the 2s bands of N, O and F, is left out, so its count can be short.", "Energies are from the valence-band top, and states are counted down to −12 eV, or −17 for K 3p. A shell may have gaps between its marks, so its centre is a mean and needn't be a level. Weight in a distant band can pull a mark far out, and the centre too.", "The shares of the highest filled and the lowest empty state are means over any states that are degenerate with them. Those within 0.3 eV can differ, since a flatter band nearby can outweigh that state.", "The remaining notes are on the crystal's structure and ground state.", "The gap in r²SCAN+rVV10 is typically 20 to 30% too narrow, by our tests."], "caution": "Some of these results are doubtful; see the notes after them.", "values": {"filled_shells": {"K 3p": {"electrons_per_atom": 6.0, "centre_eV": -11.87, "lower_mark_eV": -12.1, "upper_mark_eV": -11.7}, "H 1s": {"electrons_per_atom": 0.6, "centre_eV": -5.43, "lower_mark_eV": -9.6, "upper_mark_eV": -1.0}, "C 2p": {"electrons_per_atom": 2.6, "centre_eV": -5.54, "lower_mark_eV": -8.5, "upper_mark_eV": -2.0}, "O 2p": {"electrons_per_atom": 4.8, "centre_eV": -3.23, "lower_mark_eV": -7.8, "upper_mark_eV": -0.5}}, "shares_within_0.3_eV_of_the_valence_band_top_percent": {"O 2p": 73, "C 2p": 17, "H 1s": 7, "the rest": 3}, "shares_within_0.3_eV_of_the_conduction_band_bottom_percent": {"H 1s": 39, "C 2p": 15, "O 2p": 1, "the rest": 44}, "shares_of_the_highest_filled_state_percent": {"O 2p": 74, "C 2p": 19, "H 1s": 5, "the rest": 2}, "shares_of_the_lowest_empty_state_percent": {"H 1s": 39, "C 2p": 15, "O 2p": 1, "the rest": 45}}, "structure": {"cell": {"a": 7.339, "b": 7.347, "c": 8.872, "beta": 92.93}, "sites": [["K", "4i", 0.213, 0, 0.4367], ["H", "4i", 0.3718, 0, 0.9247], ["H", "8j", 0.0129, 0.3215, 0.6821], ["H", "8j", 0.0893, 0.1648, 0.9035], ["H", "8j", 0.2249, 0.2107, 0.1624], ["C", "4i", 0.2988, 0, 0.8116], ["C", "8j", 0.1834, 0.1732, 0.8108], ["O", "4i", 0.4205, 0, 0.6956], ["O", "8j", 0.0863, 0.2022, 0.6709]], "relaxed_in": "r²SCAN+rVV10", "starting_structure": "a measured one from the Crystallography Open Database"}, "ground_state": {"method": "r²SCAN+rVV10", "program": "our DFT code", "energy_above_hull_meV_per_atom": 167, "magnetic_order": "none"}, "notes_on_the_results": {"notes": ["The highest energy at which K 3p holds most of the states is −11.64 eV, with no empty range between that and the next filled states.", "The rest of the states lies in shells that aren't named, such as most elements' outer s, or in no orbital, as between the atoms. At the conduction-band bottom it is so large that the named shells are a poor description. Most metals' empty p shells aren't projected on, so their neighbours' counts and shares take in part of that weight."]}, "run_times": {"this_property": ["Our DFT code, r²SCAN+rVV10 single point with density of states (28 atoms, 75 k-points, 847-point k-mesh for the density of states): 26 s on 16 vCPUs (AMD EPYC)."]}}